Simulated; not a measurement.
{"formula": "YMgIn", "space_group": "P-62m", "property": "Seebeck coefficient against doping and temperature", "of": {"carriers": "electrons"}, "method": {"name": "Boltzmann equation at a constant relaxation time, on HSE06's bands with spin–orbit coupling, as our own script fitted them to its levels and r²SCAN's", "program": "The DFT code and BoltzTraP2 26.3.1", "known_error": "In our tests on five undoped semimetals at 300 K, it had the wrong sign in two, and missed the measured coefficients by 8 to 79 μV/K, while it gave another, Fe₂VAl, a false gap of about 1 eV. In later tests with the DFT code on ScAs and WSi₂, whose bands overlap by over 1 eV, it had the right signs, and missed their small coefficients by up to 7 μV/K. Our only test on a doped crystal whose bands overlap by over 0.1 eV in r²SCAN was Cu₃SbSe₄, which is really a semiconductor, and there it missed measured coefficients by up to 370 μV/K."}, "notes": ["BoltzTraP2 interpolated the bands from 627 k-points that symmetry leaves distinct, and misses further points near the edges by about 2 meV.", "Each mass is that of one parabolic band with as many electrons and the same conductivity or Seebeck coefficient. Those are of the electrons alone, and count the undoped crystal's own among them.", "The values without an axis are for grains of all orientations side by side.", "While one sign of carrier conducts, the coefficient depends on how the relaxation time changes with energy, and not on its length. The second set of values has scattering in proportion to the density of states, which in doped crystals missed measurements by more, nearly always falling short, and sometimes had the wrong sign. Among undoped semimetals it had the measured sign in CoSi, NbP, NbAs, TaAs and ScAs, but on r²SCAN's bands not in Fe₂VAl.", "Doping only moves the Fermi level in the static crystal's bands, which is crude at 10²¹ per cm³. Phonon drag and polarons are left out, and whether the crystal can be so doped or so heated isn't calculated."], "caution": "Some of these results are doubtful; see the notes after them.", "values": {"net_doping_per_cm3": [1e+18, 1e+19, 1e+20, 1e+21], "seebeck_coefficient_microvolt_per_K": {"300 K": [-9, -9, -10, -16], "600 K": [-19, -19, -21, -31], "900 K": [-23, -24, -26, -41]}, "seebeck_coefficient_with_scattering_by_density_of_states_microvolt_per_K": {"300 K": [13, 13, 13, 13], "600 K": [15, 16, 18, 26], "900 K": [14, 14, 17, 33]}, "seebeck_coefficient_by_axis_microvolt_per_K": {"a": {"300 K": [2, 2, 0, -22], "600 K": [-1, -1, -4, -46], "900 K": [-7, -7, -12, -57]}, "c": {"300 K": [-16, -16, -17, -13], "600 K": [-32, -32, -32, -21], "900 K": [-36, -36, -37, -29]}}, "conductivity_over_relaxation_time_1e18_per_ohm_m_s": {"300 K": [60, 60, 61, 81], "600 K": [60, 60, 62, 81], "900 K": [62, 62, 63, 80]}, "conductivity_over_relaxation_time_by_axis_1e18_per_ohm_m_s": {"a": {"300 K": [37, 37, 37, 42], "600 K": [38, 38, 38, 46], "900 K": [40, 40, 41, 50]}, "c": {"300 K": [100, 110, 110, 160], "600 K": [100, 100, 110, 150], "900 K": [100, 110, 110, 140]}}, "undoped_seebeck_coefficient_microvolt_per_K": {"300 K": -9, "600 K": -19, "900 K": -23}, "undoped_seebeck_coefficient_with_scattering_by_density_of_states_microvolt_per_K": {"300 K": 13, "600 K": 15, "900 K": 14}, "undoped_seebeck_coefficient_by_axis_microvolt_per_K": {"a": {"300 K": 2, "600 K": -1, "900 K": -6}, "c": {"300 K": -16, "600 K": -32, "900 K": -36}}, "undoped_conductivity_over_relaxation_time_1e18_per_ohm_m_s": {"300 K": 60, "600 K": 60, "900 K": 62}, "undoped_conductivity_over_relaxation_time_by_axis_1e18_per_ohm_m_s": {"a": {"300 K": 37, "600 K": 38, "900 K": 40}, "c": {"300 K": 100, "600 K": 100, "900 K": 100}}, "undoped_carriers_of_each_sign_per_cm3": {"300 K": 2.9e+20, "600 K": 3.2e+20, "900 K": 3.8e+20}, "fermi_level_above_the_conduction_band_bottom_eV": {"300 K": [0.21, 0.21, 0.24, 0.39], "600 K": [0.2, 0.21, 0.23, 0.38], "900 K": [0.19, 0.19, 0.21, 0.36]}, "conductivity_mass_in_electron_masses": {"300 K": [0.23, 0.24, 0.26, 0.45], "600 K": [0.26, 0.27, 0.29, 0.47], "900 K": [0.32, 0.32, 0.34, 0.51]}, "seebeck_mass_in_electron_masses": {"300 K": [0.48, 0.48, 0.53, 0.87], "600 K": [0.57, 0.57, 0.6, 0.91], "900 K": [0.67, 0.67, 0.69, 0.92]}, "highest_power_factor_over_relaxation_time_1e10_W_per_m_K2_s": {"300 K": 2.0, "600 K": 7.6, "900 K": 13}, "doping_at_that_power_factor_per_cm3": {"300 K": 1e+21, "600 K": 1e+21, "900 K": 1e+21}, "seebeck_coefficient_at_that_power_factor_microvolt_per_K": {"300 K": -16, "600 K": -31, "900 K": -41}, "overlap_of_these_bands_eV": 0.8}, "structure": {"cell": {"a": 7.523, "c": 4.666}, "sites": [["Y", "3f", 0.4341, 0, 0], ["Mg", "3g", 0.7587, 0, 0.5], ["In", "1a", 0, 0, 0], ["In", "2d", "1/3", "2/3", 0.5]], "relaxed_in": "r²SCAN", "starting_structure": "a calculated one from the Materials Project"}, "ground_state": {"method": "r²SCAN", "program": "dft", "energy_above_hull_meV_per_atom": 0, "magnetic_order": "none"}, "notes_on_the_results": {"notes": ["The bands are r²SCAN's, corrected by a fit to HSE06's own levels at 39 k-points. Near the edges the fit misses a point that is left out of it by about 6 meV, on average.", "The bands have an overlap of 0.80 eV, against an overlap of 0.68 eV in r²SCAN with spin–orbit coupling. A narrow gap or an overlap can change much with the method, and these results with it.", "Within 0.3 eV of their bottom, the conduction bands have minima at a point near k = (0.22, 0.15, 0) (one valley), at A (one valley, 0.14 eV higher) and at A (one valley, 0.19 eV higher). Here k is in the reciprocal axes of the conventional cell. Valleys with a barrier of under 15 meV between them count as one.", "If the real crystal has a gap, even HSE06 may leave it too narrow or closed, since the structure was relaxed without one, which can move the bonds that set it.", "The undoped crystal's own electrons and holes change the coefficient by 10 μV/K or more up to 10²⁰ per cm³ at 300 K, up to 10²¹ at 600 K and up to 10²¹ at 900 K, and the second set's often at heavier doping and lower temperature too. Those values hang on the overlap, and on giving electrons and holes the same relaxation time.", "The undoped values hang on the overlap, and the coefficient above all on the assumption that electrons and holes have the same relaxation time. At 300, 600 and 900 K the two sets disagree even in its sign, so the bands alone don't settle it.", "The highest power factor is sought among the dopings of 10¹⁷ to 10²¹ per cm³ that give the coefficient the carriers' own sign, and leave the Fermi level within 0.5 eV of the overlap. At 300, 600 and 900 K it is still rising at one of those limits. At 300, 600 and 900 K its coefficient is under 100 μV/K in size, so the carriers' own conduction of heat would leave a poor thermoelectric."]}, "run_times": {"this_property": ["r²SCAN+SOC single point with band energies, 9 runs (9 atoms, 324 k-points): from 17 s (bands at 9 k-points) to 53 s (bands at 133 k-points) on 16 vCPUs (AMD EPYC), summing to 5.3 min.", "Gaussian-process model of a hybrid's correction to the bands, 3 runs: 4 to 5 s each on 4 vCPUs (Intel Xeon), summing to 14 s.", "HSE06+SOC single point with band energies, 2 runs (9 atoms, 36 k-points, light settings): 3.2 min (bands at 12 k-points) and 5.2 min (bands at 18 k-points) on 16 vCPUs (AMD EPYC).", "BoltzTraP2, band interpolation and Boltzmann transport (9 atoms, 26 bands, 627 irreducible k-points): 23 s on 4 vCPUs (Intel Xeon).", "BoltzTraP2, band interpolation and search for valleys (9 atoms, 26 bands, 627 irreducible k-points): 16 s on 4 vCPUs (Intel Xeon).", "Together these used 3.7 vCPU-hours."]}}